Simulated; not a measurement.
{"formula": "LaAuSi3", "space_group": "I4mm", "property": "relaxed structure and formation energy", "method": {"name": "r²SCAN", "program": "our DFT code", "known_error": "On alloys and other crystals with few anions or none in our tests, it missed measured formation enthalpies by 0.05 eV per atom and volumes by 1.5% on average. Its competing phases and elements may have used any of our builds. Put on one zero, their energies agreed within 0.13 meV per atom in nine of ten, but about one magnetic run in fifty ended in another state."}, "notes": ["A learned potential took the relaxation's first steps, and DFT finished it. No distortion of lower symmetry was looked for, except any that an order of spins or orbitals brings, so the crystal may be unstable against one.", "The values with spin–orbit coupling rest on a further run, with no atom moved. All the others leave it out. In our tests on six compounds, our DFT code and VASP differed by 0.01 eV per atom on average in the coupling's effect on the formation energy.", "The hull is built from a list of measured and predicted phases of these elements, in the same method. Most of those were relaxed by a learned potential and then loosely by DFT, which in a few left the potential's cell as it was.", "In our tests the cohesive energies of 22 transition metals missed by 0.4 eV per atom on average, and a compound carries its elements' errors in proportion.", "The states at the Fermi level are averaged over about 0.1 eV.", "A label such as Si1 counts that element's sites, in the structure's order.", "The formation energy is relative to double hcp La, fcc Au and diamond Si.", "Our list of phases has no other structure of this formula, so none was compared."], "structure": {"cell": {"a": 4.503, "c": 9.461}, "sites": [["La", "2a", 0, 0, 0], ["Au", "2a", 0, 0, 0.3666], ["Si", "2a", 0, 0, 0.6319], ["Si", "4b", 0, 0.5, 0.2439]], "relaxed_in": "r²SCAN", "before_relaxation": {"source": "a calculated one from the Alexandria database", "space_group": "I4mm", "cell": {"a": 4.502, "c": 9.542}, "sites": [["La", "2a", 0, 0, 0], ["Au", "2a", 0, 0, 0.3679], ["Si", "2a", 0, 0, 0.63], ["Si", "4b", 0, 0.5, 0.2425]]}}, "values": {"formation_energy_eV_per_atom": -0.496, "energy_above_hull_meV_per_atom": 97, "cohesive_energy_eV_per_atom": 4.77, "band_gap_eV": 0.0, "states_at_fermi_level_per_eV_per_atom": 0.29, "unenhanced_sommerfeld_coefficient_mJ_per_K2_per_mol_of_atoms": 0.68, "density_g_per_cm3": 7.27, "volume_Å3_per_atom": 19.18, "magnetic_order": "none", "formation_energy_with_spin_orbit_eV_per_atom": -0.516, "band_gap_with_spin_orbit_eV": 0.0, "states_at_fermi_level_with_spin_orbit_per_eV_per_atom": 0.29, "dimensions_of_bonding": 3, "is_polar": true, "nearest_neighbours_Å": {"Si–Si": 2.49, "Au–Si": 2.51, "La–Si": 3.22}, "neighbours": {"La": "13 Si at 3.22 to 3.48 Å and 5 Au (4 at 3.42 and 1 at 3.47 Å)", "Au": "5 Si (1 at 2.51 and 4 at 2.53 Å) and 5 La (4 at 3.42 and 1 at 3.47 Å)", "Si1": "4 Si at 2.49 Å, 1 Au at 2.51 Å and 5 La (4 at 3.42 and 1 at 3.48 Å)", "Si2": "2 Si at 2.49 Å, 2 Au at 2.53 Å and 4 La (2 at 3.22 and 2 at 3.31 Å) [4 more Si at 3.18 Å]"}, "lowest_mixture_of_other_formulas": [{"formula": "La2AuSi3", "space_group": "Fmmm", "share_of_atoms": 0.4, "formation_energy_eV_per_atom": -0.906, "structure_is_from": "Alexandria"}, {"formula": "LaAu2Si2", "space_group": "I4/mmm", "share_of_atoms": 0.333, "formation_energy_eV_per_atom": -0.693, "structure_is_from": "the Materials Project"}, {"formula": "Si", "share_of_atoms": 0.267}], "energy_above_that_mixture_meV_per_atom": 97}, "notes_on_the_results": {"notes": ["No lower state came from starting with parallel or opposed spins."]}, "run_times": {"relaxation_and_ground_state": ["The learned potential PET-MAD, first guess at the structure, which DFT may not use (5 atoms): 11 s on 4 vCPUs (AMD EPYC).", "Our DFT code, r²SCAN single point, 11 runs: from 6 s (5 atoms, 400 k-points, light settings) to 21 s (10 atoms, 216 k-points, spin-polarised, light settings) on 4 vCPUs (AMD EPYC), summing to 1.9 min.", "Our DFT code, r²SCAN single point (10 atoms, 256 k-points, spin-polarised, light settings): 12 s on 16 vCPUs (AMD EPYC).", "Our DFT code, r²SCAN relaxation (5 atoms, 400 k-points, 6 steps): 14 s on 4 vCPUs (AMD EPYC).", "Our DFT code, r²SCAN single point with band energies (5 atoms, 432 k-points, bands at 210 k-points): 21 s on 4 vCPUs (AMD EPYC).", "Our DFT code, r²SCAN single point with density of states (5 atoms, 243 k-points, 1,944-point k-mesh for the density of states): 17 s on 4 vCPUs (AMD EPYC).", "Our DFT code, r²SCAN+SOC single point with density of states (5 atoms, 243 k-points, 1,944-point k-mesh for the density of states): 12 s on 16 vCPUs (AMD EPYC).", "Together these used 18 vCPU-minutes."]}}